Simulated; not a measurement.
{"formula": "LiAcTh2N4", "space_group": "Cmcm", "property": "refractive index and optical absorption", "method": {"name": "r²SCAN with spin–orbit coupling, by independent particles, with the shift that would give HSE06's gap without the coupling, and without excitons, local fields or phonons", "program": "dft", "known_error": "In our tests it missed 15 measured gaps of compounds of Tl, Pb or Bi by 0.4 eV on average, mostly too low, and eight refractive indices were 4% too high."}, "notes": ["Each transition is smeared by 0.1 eV, which limits how well an onset is placed.", "The onsets share the error of HSE06's gap. In our tests on 150 semiconductors to which it gave 1 to 4 eV, HSE06 missed the measured gap by 0.3 eV on average, and was up to about 1 eV too narrow in ionic ones.", "The remaining notes are on the crystal's structure and ground state.", "With spin–orbit coupling a gap in r²SCAN is usually too narrow, so it needn't be nearer the real one than the gap without."], "caution": "Some of these results are doubtful; see the notes after them.", "structure": {"cell": {"a": 3.69, "b": 11.975, "c": 11.966}, "sites": [["Li", "4c", 0, 0.1666, 0.25], ["Ac", "4c", 0, 0.8982, 0.25], ["Th", "8f", 0, 0.3673, 0.5599], ["N", "4a", 0, 0, 0], ["N", "4c", 0, 0.5548, 0.25], ["N", "8f", 0, 0.2594, 0.1117]], "relaxed_in": "r²SCAN", "starting_structure": "a calculated one from the Alexandria database"}, "values": {"refractive_index_at_long_wavelengths": 2.62, "electronic_permittivity": 6.88, "refractive_index_at_589_nm": 2.84, "refractive_index_at_589_nm_by_polarisation": {"along a": 2.93, "along b": 2.89, "along c": 2.69}, "birefringence_at_long_wavelengths": 0.149, "birefringence_at_589_nm": 0.248, "abbe_number": null, "onset_of_direct_absorption_at_1_per_μm_eV": 2.01, "onset_above_band_gap_eV": 0.82, "onset_of_direct_absorption_at_10_per_μm_eV": 3.29, "direct_absorption_at_589_nm_per_μm": 1.5, "efficiency_of_an_ideal_solar_cell_0.5_μm_thick_by_direct_absorption_percent": 13.7}, "ground_state": {"method": "r²SCAN", "program": "dft", "energy_above_hull_meV_per_atom": 0, "magnetic_order": "none"}, "notes_on_the_results": {"notes": ["Every transition is moved up by 0.62 eV, which without the coupling would make the least direct gap 1.79 eV, as in HSE06. The coupling narrows r²SCAN's least direct gap by 0.24 eV, to 0.93 eV, which the shift makes 1.55 eV. It narrows r²SCAN's band gap by 0.29 eV, and the same change turns the 1.49 eV in HSE06 into 1.19 eV.", "Direct absorption that is under 1 per μm, but can still matter in a thick piece, begins at the least direct gap of 1.55 eV.", "Some polarisation reaches 1 per μm at 1.85 eV, and at 2.44 eV all of them do, a spread of 0.59 eV. By axis, it is first reached at 1.85 eV along a, 2.04 eV along b and 2.44 eV along c.", "Up to 9 eV, the mean ε₂, smoothed by 0.1 eV, has a peak of 8.6 at 5.0 eV.", "Light of 589 nm lies above the direct gap, so the index there is the real part of a complex one, which we haven't tested and which can change fast with the wavelength. The mean index rises by 0.1121 from 656 to 486 nm, for an Abbe number of 16.4, which doesn't count, since the crystal absorbs at or near those wavelengths.", "Sunlight (AM1.5G) offers 40.3 mA/cm² above the band gap of 1.19 eV, of which a film 500 nm thick on a mirror, with no reflection at its front, absorbs 17.0 by direct transitions. With only the radiative loss of a perfect absorber with that gap, a film's efficiency would be 13.7%. With so indirect a gap a real film also absorbs with a phonon's help, as silicon does, and could be far more efficient.", "Without the coupling, by the same functional and shift, absorption would reach 1 per μm at 2.14 eV, which is 0.65 eV above its band gap of 1.49 eV; the spread between polarisations would be 0.45 eV; at 589 nm the absorption would be 0.78 per μm and the index 2.87; a film's efficiency would be 13.1%.", "The remaining notes are on the crystal's structure and ground state.", "At its size, the gap in r²SCAN is typically 20 to 40% too narrow, by our tests, and can be under half the real one."]}, "run_times": {"this_property": ["r²SCAN single point (16 atoms, 48 k-points): 21 s on 4 vCPUs (Intel Xeon).", "HSE06 single point with band energies (16 atoms, 96 k-points, bands at 1 k-point): 23 s on 32 vCPUs (AMD EPYC).", "r²SCAN+SOC single point with band energies (16 atoms, 80 k-points, with a search for the band edges over many further k-points): 5.4 min on 16 vCPUs (Intel Xeon).", "r²SCAN+SOC single point with independent-particle optics (16 atoms, 96 k-points, 2,592-point k-mesh for the optics, 252 empty bands): 99 min on 32 vCPUs (Intel Xeon).", "r²SCAN single point with independent-particle optics (16 atoms, 96 k-points, 2,592-point k-mesh for the optics, 126 empty bands): 6.9 min on 16 vCPUs (Intel Xeon).", "r²SCAN single point with independent-particle optics (16 atoms, 180 k-points, 126 empty bands, k·p interpolation between the k-points): 37 min on 4 vCPUs (Intel Xeon).", "Together these used 59 vCPU-hours."]}}